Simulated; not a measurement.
{"fragment": "AlH(CH3)", "formula": "AlCH4", "covered_by": "dmbd*, 3 in the cell, or 1.9 a nm²", "abbreviations": {"dmbd": "2,3-dimethylbutadiene, C6H10"}, "face": "RuAl(100)", "about": "Part of a network of reactions for the thermal atomic layer deposition of RuAl on itself. The slab was cut from the crystal at rev-vdW-DF2's lattice (a = 2.993 Å), and is 8.8 Å thick, with its lowest 57% of atoms held and Al outermost. In rev-vdW-DF2 it had the lowest surface energy of 8 endings of 5 low-index faces that aren't polar, each in its smallest cell, at chemical potentials midway between those of the film's equilibria with its two neighbouring solids. In rev-vdW-DF2's tests of this slab with Cl, CO and an adatom, a finer k-mesh than the energies' moved an energy of adsorption by up to 0.02 eV (0.9%), a wider cell (where the site was the same) by 0.02 eV (0.9%), and more held layers by 0.02 eV (1.2%), where the percentages are of those energies' mean size.", "method": "Plane-wave PAW DFT in our DFT code. rev-vdW-DF2 made the structures and vibrations, from starts that learned potentials proposed, and r²SCAN+rVV10, optB88-vdW and RPBE are single points on those structures. optB88-vdW is close kin to rev-vdW-DF2, so their agreement shows little. RPBE has no dispersion, so it binds large fragments too weakly, to the slab and to each other. A star marks what is adsorbed. Energies are electronic, with no zero-point energy unless they say so. PET-MAD ran with D3 dispersion. The slab is Al72Ru54, with its lowest 72 atoms held, in a cell of 1.61 nm² by 25 Å, with a dipole correction. Its k-mesh is 2×2 shifted for structures and 3×3 for energies, which are extrapolated from a Gaussian smearing of 0.2 eV. Each energy had a search for lower electronic states. rev-vdW-DF2's also tested for a magnet, and the other methods have spin only where it found one. In a bond or a structure the slab's atoms are marked (s) and the layer's (l), and z is from the slab's highest atom under the layer alone. Atoms count as bonded within 1.22 times the sum of their covalent radii plus 0.1 Å, and hollows of different stacking aren't told apart. Wavenumbers are with the slab held still, so by the reduced mass the stretch of a bond to one of its atoms is too low, by up to about half where that atom is much the lighter. The layer is held still too, so the stretch of a heavy atom's bond to one of its light atoms can be several times too low. The layer's copies are spectators, and whatever the equation names is added to them. Every structure has that same count, which stay whole on the slab but are arranged anew, and its energy is taken against the layer alone, as its own search arranged it, which needn't be the lowest way. What is added can squeeze the spectators into the rest of a small cell, which can cost more than on a wide face at this coverage. Only a metal atom that is added, bare or in a complex, may bond to spectators, and not if one of its ligands is their like. Any other bond to one counts as another species, and so as another step. Whether such a layer would form, or last at a process's temperature, isn't tested here.", "the_layer_alone_in_rev-vdW-DF2": {"copies_by_their_bonds": {"C to 1 Al (×3)": 2, "C to 1 Al (×2)": 1}}, "known_errors": ["Against 9 binding energies of H, O and small molecules on Ru, Rh and Ir, derived from measurements, the mean absolute error was 0.33 eV (29% of the mean size) in rev-vdW-DF2, 0.49 (43%) in r²SCAN+rVV10, 0.33 (29%) in optB88-vdW and 0.29 (25%) in RPBE. In rev-vdW-DF2, all of them were too strong. RPBE's error is mostly that of NH₃ and two alkanes, which it binds too weakly or not at all. In rev-vdW-DF2, 7 differences between them of over 0.2 eV (0.61 on average) were 25% off, and 100% had the right sign. So rev-vdW-DF2 missed our pass mark (0.2 eV and 25%, with differences under 50% off and 85% right in sign). Trends between faces are barely tested. No measured case had a halogen, a precursor or a large ligand, or was on Mo or a compound.", "In all 26 whole reactions that were checked against tabulated enthalpies (of metal halides, carbonyls and RuO₄), all four methods put the way from the gaseous precursor to the film too far uphill, by a mean 1.6 to 1.9 eV a molecule (47% to 57% of the mean size). Their spread doesn't show this error, and how it's shared among the steps is unknown.", "That check is of clean faces. Among spectators only two values were checked, water's binding among O on Ru and CO's barrier to burning among O on Rh (with 0.44 of a layer, against the measured 0.5), and the mean absolute error was 0.18 eV (20% of the mean size) in rev-vdW-DF2, 0.33 (37%) in r²SCAN+rVV10, 0.18 (21%) in optB88-vdW and 0.27 (30%) in RPBE. These are too few for a pass.", "A lower arrangement may exist. A fragment that is no step's reactant has seldom had such a start.", "Of 161 random states and tops on covered faces, a search twice as long from another seed found one lower by over 0.1 eV for 29 (18%), by 1.12 eV at most, and only a higher one for 25. It found one for 1 of the 2 that had none.", "In 14 random cases with no spin in the narrower cells, VASP's r²SCAN+rVV10 gave the saddles' heights over their two ends within 0.008 eV of this program's on average (1.0% of their mean size), and 0.04 eV at worst."], "search": "The learned potential PET-MAD relaxed 68 starts, and then 32 changes to the lowest. Some were set aside, as it broke up (2 starts); a spectator broke up (1 start). Another learned potential relaxed the lowest again. DFT relaxed 4 of the proposed structures.", "reaction": "Al(solid) + CH4(g) → AlH(CH3)*", "its_energy_eV": {"covered": {"rev-vdW-DF2": -0.09, "r²SCAN+rVV10": -0.23, "optB88-vdW": -0.21, "RPBE": 0.54, "range": "0.77 eV, 288% of their mean size (0.14 eV without RPBE)", "signs": "differ, but only by RPBE's"}, "clean": {"rev-vdW-DF2": 0.2, "r²SCAN+rVV10": 0.22, "optB88-vdW": 0.05, "RPBE": 0.54}}, "rise_from_the_clean_face_eV": {"rev-vdW-DF2": -0.28, "r²SCAN+rVV10": -0.45, "optB88-vdW": -0.26, "RPBE": 0.0, "range": "0.45 eV, 182% of their mean size (0.19 eV without RPBE)", "signs": "too near zero to tell"}, "in_rev-vdW-DF2": {"bonded": "Al to 4 Al and 1 Ru; H to 1 Al; Al to a spectator's C", "bonded_on_the_clean_face": "Al to 4 Al and 1 Ru; H to 1 Al", "bonds_to_the_slab_Å": {"Al1–Ru(s)": [2.58], "Al1–Al(s)": [2.58, 2.59, 3.0, 3.02], "H6–Al(s)": [1.77]}, "own_bonds_Å": {"Al1–C2": 1.98, "C2–H3": 1.1, "C2–H4": 1.1, "C2–H5": 1.1, "Al1–H6": 1.75}, "bader_charge_e": 0.43, "bader_charges_e": {"Al1": 2.01, "C2": -0.71, "H3": -0.01, "H4": -0.02, "H5": -0.0, "H6": -0.84}, "work_function_eV": {"the_layer_alone": 3.53, "with_it": 3.47}, "wavenumbers_cm-1": "89 124 130 198 243 254 600 624 640 691 1180 1257 1304 1393 1395 2914 2977 3013", "to_the_nearest_spectators_Å": ["Al1–C(l) 2.39", "H5–H(l) 2.39", "H5–H(l) 2.95"], "structure_Å": "Al1 0.00 0.00 1.39; C2 -0.98 -0.70 2.96; H3 -0.58 -0.29 3.91; H4 -2.03 -0.38 2.90; H5 -0.98 -1.79 3.04; H6 -0.13 1.73 1.58; Ru(s) -0.21 -0.25 -1.17; Al(s) -0.23 2.05 -0.16; Al(s) 2.07 -0.27 -0.13; Al(s) -2.47 -0.27 -0.29; Al(s) -0.24 -2.51 -0.27; C(l) 2.30 -0.04 2.04; H(l) -0.28 -3.92 2.19; H(l) -2.82 -4.04 2.53"}, "notes": ["Some of the clean face's values are from a cell of another width."], "doubts": ["Some of these results are doubtful; see the notes after them."], "notes_on_the_results": {"doubts": ["AlH(CH3)* had the program's warning on its electronic state: density in vacuum.", "The layer alone had the program's warning on its electronic state: density in vacuum."]}, "run_times": ["a search for a fragment's layers with the learned potential PET-MAD (270 atoms): 7,916 s on 16 vCPUs (AMD EPYC).", "anneals by molecular dynamics, and relaxations with a learned potential, and not DFT (174 atoms): 69 s on one shared H100.", "relaxations with a learned potential, and not DFT, 2 runs (174 to 180 atoms): 1 to 2 s each on one shared H100.", "rev-vdW-DF2 relaxation of a slab in our DFT code, 8 runs (174 to 180 atoms): 183 to 586 s each on 16 vCPUs (AMD EPYC, Intel Xeon).", "rev-vdW-DF2 single point on a slab in our DFT code, with a search for lower electronic states, 4 runs (174 to 180 atoms): 41 to 382 s each on 16 vCPUs (AMD EPYC, Intel Xeon).", "a search for a fragment's poses with the learned potential PET-MAD (132 atoms): 270 s on 16 vCPUs (AMD EPYC).", "a search for a fragment's poses among spectators with the learned potential PET-MAD (180 atoms): 705 s on 16 vCPUs (AMD EPYC).", "r²SCAN+rVV10 single point on a slab in our DFT code, with a search for lower electronic states, 2 runs (174 to 180 atoms): 233 to 270 s each on 16 vCPUs (AMD EPYC).", "optB88-vdW single point on a slab in our DFT code, with a search for lower electronic states, 2 runs (174 to 180 atoms): 79 to 93 s each on 16 vCPUs (AMD EPYC).", "RPBE single point on a slab in our DFT code, with a search for lower electronic states, 2 runs (174 to 180 atoms): 72 to 88 s each on 16 vCPUs (AMD EPYC, Intel Xeon).", "rev-vdW-DF2 force constants of an adsorbate by finite differences in our DFT code (180 atoms): 1,263 s on 16 vCPUs (Intel Xeon)."]}